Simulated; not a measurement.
{"material": "amorphous Ga₀.₈Mg₀.₂O₁.₄ on GaN", "family": "amorphous insulators on GaN and silicon carbide", "design": {"channel": "GaN", "host": "Ga", "guest": "Mg", "share": 0.2, "nitrogen": 0}, "what": "one cell of amorphous Ga₀.₈Mg₀.₂O₁.₄", "formula": "Ga40Mg10O70", "method": "Quenched from the melt with the learned potential PET-MAD, which also gave the vibrations, and relaxed with its cell in r²SCAN (our DFT code). The gap with vibrations is from one snapshot, so its difference from the gap at rest is noisy. A gap is at Γ. It passes over one filled level for every 20 anions, and up to as many empty ones that are spread over fewer than ten atoms. The optical permittivity is from r²SCAN in VASP.", "check_against_measurements": {"summary": "Barriers for holes were compared with 18 photoemission values from three groups, mostly of simple oxides on GaN. A change of insulator within one group's values was 0.63 eV off, against 1.03 eV for predicting no change, but among the metal oxides alone it was hardly better than predicting no change. Barriers for electrons failed the same check (1.6 eV off, no better than no change), and oxynitrides, the interface's own dipole and the other properties are unchecked.", "properties": {"barrier for holes": {"bar": "missed, with an error in a change of 0.63 eV, where 0.5 was allowed and predicting no change gives 1.03", "least_change_taken_as_resolved": "0.65 eV"}}, "failed": {"barrier for electrons": "an error in a change of 1.63 eV, against a bar of 0.50 and 1.60 for predicting no change"}}, "known_limit": "Against 12 measured cases on GaN and SiC, ten of this method's conduction edges were within about 0.8 eV, as often high as low. MgO's was about 3 eV too low, and that of an oxide of Al and Ti 1.5 eV too high. So a change in the barrier for electrons between insulators was no better than predicting none.", "caveats": ["By our own rule, a cell is partly crystallised if its cations' strongest Bragg peak is over half a perfect crystal's. Glassy ones have 0.15 to 0.4 of it, and some lie between.", "The hybrid's gaps of these glasses can miss those of real films by about 2 eV either way. Silica's is 9.9 eV against a measured 8.9 (Afanas'ev and Stesmans, 2000), and MgO's barriers on GaN are 2.3 eV for holes and 0.1 for electrons, against a measured 1.2 and 2.8 (Supardan and colleagues, 2019)."], "quench_ps": 14.4, "partly_crystallised": false, "density_g_cm3": 4.946, "optical_permittivity_zz": 3.492, "gap_ev": {"r2scan": 2.566, "hse06": 3.672, "dielectric_dependent_pbe0": 4.765, "dielectric_dependent_pbe0_with_vibrations": 4.641}, "cations": {"Ga": {"anions_around": 4.6, "median_bond_angstrom": 1.905}, "Mg": {"anions_around": 5.3, "median_bond_angstrom": 2.05}}, "largest_force_left_ev_angstrom": 0.034, "structure_from_learned_potential": {"lattice_angstrom": [[11.185, 0.0, 0.0], [0.0, 11.185, 0.0], [0.0, 0.0, 11.185]], "sites_fractional": [["Mg", 0.9266, 0.7286, 0.3586], ["Ga", 0.3451, 0.2526, 0.953], ["Ga", 0.5667, 0.8333, 0.7925], ["Ga", 0.5114, 0.1369, 0.647], ["Mg", 0.2726, 0.5122, 0.5528], ["O", 0.4854, 0.5054, 0.896], ["O", 0.0144, 0.7792, 0.5547], ["O", 0.8845, 0.3891, 0.6552], ["O", 0.6436, 0.8529, 0.6318], ["Ga", 0.9754, 0.4522, 0.2275], ["O", 0.0826, 0.4951, 0.6049], ["Ga", 0.3052, 0.4952, 0.8698], ["O", 0.5148, 0.3074, 0.6769], ["O", 0.1552, 0.7736, 0.0753], ["Ga", 0.7883, 0.9956, 0.9945], ["Ga", 0.658, 0.7377, 0.5074], ["O", 0.9089, 0.2422, 0.4848], ["Ga", 0.7631, 0.5, 0.6837], ["O", 0.4356, 0.9565, 0.4497], ["Ga", 0.7022, 0.4641, 0.1716], ["O", 0.9454, 0.903, 0.3111], ["O", 0.9058, 0.6245, 0.212], ["O", 0.433, 0.4012, 0.2242], ["O", 0.6049, 0.0452, 0.0438], ["O", 0.9573, 0.0482, 0.9827], ["O", 0.2888, 0.4043, 0.0101], ["Ga", 0.8354, 0.7286, 0.826], ["O", 0.3119, 0.5481, 0.7178], ["Ga", 0.5449, 0.3734, 0.8221], ["O", 0.9546, 0.2981, 0.8779], ["O", 0.2026, 0.9223, 0.5936], ["O", 0.7508, 0.1533, 0.9067], ["Ga", 0.5847, 0.6274, 0.9429], ["O", 0.4852, 0.0366, 0.7764], ["O", 0.33, 0.1134, 0.6271], ["O", 0.287, 0.6582, 0.9225], ["O", 0.0599, 0.3921, 0.3647], ["O", 0.6909, 0.9459, 0.8477], ["Ga", 0.414, 0.242, 0.2415], ["Ga", 0.9475, 0.1545, 0.1232], ["O", 0.308, 0.3182, 0.8034], ["Mg", 0.5753, 0.8818, 0.0995], ["Mg", 0.0978, 0.651, 0.9403], ["Ga", 0.166, 0.7916, 0.4731], ["Ga", 0.159, 0.6711, 0.2053], ["Mg", 0.4585, 0.5578, 0.3296], ["Ga", 0.0745, 0.989, 0.327], ["Ga", 0.2552, 0.2555, 0.6632], ["Ga", 0.0091, 0.1472, 0.5716], ["O", 0.3092, 0.6026, 0.2347], ["O", 0.3142, 0.1578, 0.3476], ["O", 0.759, 0.8518, 0.0864], ["O", 0.9297, 0.0176, 0.6193], ["Ga", 0.9828, 0.6274, 0.5958], ["O", 0.9249, 0.6985, 0.9588], ["O", 0.2091, 0.307, 0.2158], ["Ga", 0.2742, 0.7064, 0.7435], ["Ga", 0.1839, 0.2726, 0.3809], ["O", 0.5116, 0.2448, 0.9199], ["O", 0.5189, 0.1857, 0.4883], ["O", 0.1639, 0.2027, 0.9727], ["O", 0.8871, 0.866, 0.7607], ["Ga", 0.6639, 0.1774, 0.1294], ["Ga", 0.7404, 0.4977, 0.4136], ["O", 0.7082, 0.4162, 0.8207], ["Ga", 0.7502, 0.1985, 0.5129], ["Ga", 0.9668, 0.4032, 0.5], ["O", 0.8195, 0.4128, 0.2809], ["O", 0.6734, 0.6897, 0.8159], ["O", 0.2905, 0.9292, 0.9392], ["O", 0.803, 0.0895, 0.1589], ["Mg", 0.7756, 0.9353, 0.3092], ["O", 0.6288, 0.5379, 0.2989], ["Mg", 0.4114, 0.8064, 0.5548], ["O", 0.6918, 0.1179, 0.6525], ["Ga", 0.7935, 0.3092, 0.9197], ["Ga", 0.5918, 0.0958, 0.8867], ["O", 0.5132, 0.7795, 0.9568], ["Mg", 0.1177, 0.9041, 0.9441], ["Mg", 0.3045, 0.9741, 0.7646], ["O", 0.1067, 0.486, 0.8662], ["O", 0.2165, 0.9148, 0.3626], ["Ga", 0.7708, 0.969, 0.6863], ["O", 0.8848, 0.608, 0.7258], ["Ga", 0.5234, 0.355, 0.5161], ["Ga", 0.0239, 0.405, 0.7489], ["O", 0.765, 0.7784, 0.3991], ["Ga", 0.5684, 0.0674, 0.3789], ["O", 0.3664, 0.1625, 0.0955], ["Ga", 0.334, 0.7932, 0.0187], ["O", 0.9717, 0.3148, 0.1168], ["O", 0.503, 0.7261, 0.4252], ["O", 0.6894, 0.3549, 0.4949], ["O", 0.4178, 0.8202, 0.1633], ["Ga", 0.2083, 0.162, 0.1314], ["O", 0.4075, 0.814, 0.7277], ["O", 0.5941, 0.9363, 0.2732], ["Ga", 0.0431, 0.1475, 0.8632], ["O", 0.115, 0.1191, 0.4453], ["O", 0.6772, 0.5774, 0.5631], ["O", 0.4297, 0.4742, 0.4767], ["O", 0.2388, 0.3357, 0.5239], ["Ga", 0.0444, 0.8953, 0.6864], ["O", 0.0859, 0.2373, 0.6979], ["O", 0.6981, 0.5911, 0.0596], ["Ga", 0.8297, 0.7008, 0.0926], ["O", 0.2726, 0.6961, 0.5534], ["O", 0.7048, 0.3301, 0.0682], ["Ga", 0.461, 0.8466, 0.3166], ["O", 0.729, 0.0697, 0.4158], ["O", 0.5685, 0.1905, 0.2595], ["O", 0.1004, 0.6935, 0.3537], ["Ga", 0.2838, 0.4543, 0.1688], ["O", 0.0824, 0.0833, 0.1918], ["Mg", 0.0954, 0.3768, 0.0054], ["Ga", 0.2823, 0.036, 0.4751], ["O", 0.1113, 0.0134, 0.7982], ["O", 0.895, 0.5556, 0.4654], ["O", 0.1079, 0.5186, 0.1334], ["O", 0.1242, 0.7721, 0.7913]]}, "structure_after_r2scan": {"lattice_angstrom": [[11.204, -0.137, -0.148], [-0.137, 11.06, -0.033], [-0.148, -0.033, 11.252]], "sites_fractional": [["Mg", 0.9275, 0.726, 0.3615], ["Ga", 0.3433, 0.2525, 0.9563], ["Ga", 0.5666, 0.8314, 0.7942], ["Ga", 0.5149, 0.1383, 0.6467], ["Mg", 0.2755, 0.5145, 0.5507], ["O", 0.4846, 0.5043, 0.8966], ["O", 0.0135, 0.7782, 0.5505], ["O", 0.8827, 0.3848, 0.6525], ["O", 0.6365, 0.8508, 0.6291], ["Ga", 0.9744, 0.4539, 0.2249], ["O", 0.0816, 0.4958, 0.6069], ["Ga", 0.3043, 0.4941, 0.8688], ["O", 0.5176, 0.3093, 0.6779], ["O", 0.1589, 0.7753, 0.073], ["Ga", 0.7855, 0.9948, 0.9948], ["Ga", 0.66, 0.7343, 0.5071], ["O", 0.9123, 0.2434, 0.4815], ["Ga", 0.7633, 0.4924, 0.6835], ["O", 0.4351, 0.9554, 0.4469], ["Ga", 0.7039, 0.4667, 0.1731], ["O", 0.9435, 0.9008, 0.3084], ["O", 0.9057, 0.6237, 0.2105], ["O", 0.4318, 0.4019, 0.2271], ["O", 0.6013, 0.0425, 0.0447], ["O", 0.953, 0.0482, 0.9827], ["O", 0.2893, 0.4057, 0.0116], ["Ga", 0.8343, 0.7275, 0.826], ["O", 0.3114, 0.5468, 0.7169], ["Ga", 0.5455, 0.3723, 0.8262], ["O", 0.9532, 0.2946, 0.8741], ["O", 0.1981, 0.9263, 0.5946], ["O", 0.7471, 0.1548, 0.9132], ["Ga", 0.5854, 0.6281, 0.9444], ["O", 0.4862, 0.0373, 0.7731], ["O", 0.3313, 0.1172, 0.6245], ["O", 0.2857, 0.6584, 0.9201], ["O", 0.0606, 0.3965, 0.362], ["O", 0.691, 0.946, 0.846], ["Ga", 0.4185, 0.2412, 0.2453], ["Ga", 0.9461, 0.1543, 0.1221], ["O", 0.3095, 0.3177, 0.8058], ["Mg", 0.577, 0.8783, 0.1027], ["Mg", 0.0987, 0.6497, 0.938], ["Ga", 0.1665, 0.7931, 0.4744], ["Ga", 0.1613, 0.674, 0.2045], ["Mg", 0.4613, 0.557, 0.3319], ["Ga", 0.0729, 0.9899, 0.3265], ["Ga", 0.2562, 0.258, 0.663], ["Ga", 0.0116, 0.1473, 0.5683], ["O", 0.3096, 0.604, 0.2394], ["O", 0.3121, 0.1626, 0.3468], ["O", 0.7583, 0.8514, 0.0849], ["O", 0.9279, 0.0189, 0.6169], ["Ga", 0.9827, 0.6283, 0.6038], ["O", 0.9276, 0.7052, 0.9592], ["O", 0.2011, 0.3101, 0.2133], ["Ga", 0.2722, 0.7054, 0.7405], ["Ga", 0.1822, 0.2761, 0.378], ["O", 0.5081, 0.2431, 0.9224], ["O", 0.5187, 0.1841, 0.4881], ["O", 0.1622, 0.2011, 0.9743], ["O", 0.8832, 0.8627, 0.7526], ["Ga", 0.6645, 0.1767, 0.1312], ["Ga", 0.7424, 0.4967, 0.4139], ["O", 0.7102, 0.4154, 0.8238], ["Ga", 0.7553, 0.2003, 0.5174], ["Ga", 0.9706, 0.4062, 0.497], ["O", 0.82, 0.4123, 0.2822], ["O", 0.6716, 0.6897, 0.8176], ["O", 0.292, 0.9299, 0.9332], ["O", 0.8025, 0.0897, 0.1616], ["Mg", 0.776, 0.9349, 0.3145], ["O", 0.6306, 0.5383, 0.2992], ["Mg", 0.4231, 0.8048, 0.5568], ["O", 0.6947, 0.1196, 0.6536], ["Ga", 0.7965, 0.3113, 0.9265], ["Ga", 0.5882, 0.0956, 0.8901], ["O", 0.5141, 0.7795, 0.9571], ["Mg", 0.1191, 0.9042, 0.9446], ["Mg", 0.3051, 0.9739, 0.7602], ["O", 0.1078, 0.4833, 0.8653], ["O", 0.2144, 0.9177, 0.3636], ["Ga", 0.7683, 0.9687, 0.6849], ["O", 0.8845, 0.6051, 0.7296], ["Ga", 0.5255, 0.3555, 0.5176], ["Ga", 0.0231, 0.3997, 0.7474], ["O", 0.7668, 0.776, 0.402], ["Ga", 0.5712, 0.0661, 0.3805], ["O", 0.3644, 0.1638, 0.0997], ["Ga", 0.3354, 0.7949, 0.015], ["O", 0.9628, 0.318, 0.109], ["O", 0.5041, 0.7235, 0.4237], ["O", 0.6904, 0.3537, 0.4945], ["O", 0.417, 0.8196, 0.1618], ["Ga", 0.2073, 0.1624, 0.1332], ["O", 0.4074, 0.8138, 0.7283], ["O", 0.5958, 0.9331, 0.2756], ["Ga", 0.039, 0.1453, 0.8634], ["O", 0.1142, 0.1209, 0.443], ["O", 0.6796, 0.5747, 0.5641], ["O", 0.431, 0.4736, 0.4781], ["O", 0.2351, 0.3376, 0.5242], ["Ga", 0.0413, 0.8958, 0.683], ["O", 0.0877, 0.2369, 0.6974], ["O", 0.6996, 0.5922, 0.0601], ["Ga", 0.8335, 0.704, 0.0911], ["O", 0.2759, 0.6993, 0.552], ["O", 0.7026, 0.3315, 0.0697], ["Ga", 0.4602, 0.8438, 0.3159], ["O", 0.7308, 0.0687, 0.4212], ["O", 0.5712, 0.1885, 0.2607], ["O", 0.1019, 0.6954, 0.3504], ["Ga", 0.2836, 0.4555, 0.1695], ["O", 0.0801, 0.0841, 0.1919], ["Mg", 0.0952, 0.3766, 0.006], ["Ga", 0.2844, 0.0391, 0.4735], ["O", 0.1061, 0.0109, 0.8007], ["O", 0.8963, 0.5569, 0.4672], ["O", 0.1062, 0.5214, 0.1298], ["O", 0.1211, 0.7658, 0.783]]}, "run_times": ["r²SCAN and HSE06 on the channel's crystal in our DFT code (4 atoms): 11 s on 16 vCPUs (Intel Xeon).", "melt, quench and vibrations of the glass with PET-MAD, 6 runs (120 atoms): 1,311 to 3,586 s each on 4 vCPUs (AMD EPYC, Intel Xeon).", "r²SCAN relaxation of the glass in our DFT code, 6 runs (120 atoms): 123 to 498 s each on 16 vCPUs (AMD EPYC, Intel Xeon).", "levels of the glass in our DFT code, once with HSE06 and twice with dielectric-dependent PBE0, 6 runs (120 atoms): 364 to 600 s each on 16 vCPUs (AMD EPYC).", "melt and quench of the insulator on the channel with PET-MAD, 10 runs (309 atoms): 1,534 to 2,349 s each on 16 vCPUs (AMD EPYC).", "r²SCAN relaxation of the stack in our DFT code, 10 runs (399 atoms): 363 to 916 s each on 16 vCPUs (Intel Xeon)."]}